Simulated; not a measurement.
{"formula": "Sr3In8Ga3", "space_group": "Immm", "property": "electric field gradients and quadrupole couplings", "method": {"name": "r²SCAN", "program": "dft", "known_error": "In our tests on 74 crystals, 83 quadrupole couplings of various elements lay typically 10% from the measured ones, and within 25% four times in five, though small ones can be far off."}, "notes": ["The gradients are for atoms at rest. Vzz is the tensor's principal value of largest size. A coupling is the size of eQVzz/h, for the isotope's tabulated quadrupole moment Q (Stone, IAEA, INDC(NDS)-0833, 2021). A site's number counts its element's sites in the structure's order.", "Spin–orbit coupling is left out, which can move the gradients at and beside In. In our tests it moved some heavy elements' by next to nothing, and Bi's in Bi₂Se₃ by over half."], "caution": "Some of these results are doubtful; see the notes after them.", "values": {"sites": {"Sr1": {"Vzz_1e21_V_per_m2": -1.31, "asymmetry": 0.96, "isotope": "87Sr", "quadrupole_coupling_size_MHz": 9.64, "highest_NQR_line_MHz": 1.48}, "Sr2": {"Vzz_1e21_V_per_m2": 1.58, "asymmetry": 0.31, "isotope": "87Sr", "quadrupole_coupling_size_MHz": 11.7, "highest_NQR_line_MHz": 1.93}, "In1": {"Vzz_1e21_V_per_m2": -7.16, "asymmetry": 0.54, "isotope": "115In", "quadrupole_coupling_size_MHz": 134, "highest_NQR_line_MHz": 21.7}, "In2": {"Vzz_1e21_V_per_m2": 2.06, "asymmetry": 0.96, "isotope": "115In", "quadrupole_coupling_size_MHz": 38.5, "highest_NQR_line_MHz": 5.91}, "Ga1": {"Vzz_1e21_V_per_m2": -4.86, "asymmetry": 0.08, "Vzz_axis": "along c", "isotope": "69Ga", "quadrupole_coupling_size_MHz": 20.1, "highest_NQR_line_MHz": 10.1}, "Ga2": {"Vzz_1e21_V_per_m2": 3.08, "asymmetry": 0.22, "Vzz_axis": "along a", "isotope": "69Ga", "quadrupole_coupling_size_MHz": 12.7, "highest_NQR_line_MHz": 6.41}}}, "structure": {"cell": {"a": 4.883, "b": 11.188, "c": 13.635}, "sites": [["Sr", "2a", 0, 0, 0], ["Sr", "4i", 0, 0, 0.3186], ["In", "8l", 0, 0.2797, 0.1365], ["In", "8l", 0, 0.3704, 0.3436], ["Ga", "2d", 0.5, 0, 0.5], ["Ga", "4h", 0, 0.195, 0.5]], "relaxed_in": "r²SCAN", "starting_structure": "a calculated one from the Alexandria database"}, "ground_state": {"method": "r²SCAN", "program": "dft", "energy_above_hull_meV_per_atom": 67, "magnetic_order": "none"}, "notes_on_the_results": {"notes": ["At Ga1, a coarser mesh of k-points changes the gradient by 6%.", "At Ga2, a coarser mesh of k-points changes the gradient by 8%.", "By Löwdin's projections, Ga1's p orbital along the axis of Vzz holds 0.70 electrons, and the two across it 0.56 each on average; Ga2's p orbital along the axis of Vzz holds 0.59 electrons, and the two across it 0.68 each on average. These counts move charge from anions to cations, so they compare only between sites with like neighbours, and to about 0.03 electron. In our tests an imbalance of under 0.2 electron followed the gradient poorly.", "At Sr1, Sr2, In1 and In2, a coarser mesh of k-points may change the gradient by up to a quarter, or by 0.04 × 10²¹ V/m² where it is small.", "Where the asymmetry is near 1, Vzz's sign and axis say little."]}, "run_times": {"this_property": ["r²SCAN single point with electric field gradients, 2 runs (14 atoms): 15 s (640 k-points) and 32 s (288 k-points) on 16 vCPUs.", "r²SCAN single point (14 atoms, 288 k-points): 17 s on 16 vCPUs (AMD EPYC).", "Together these used 17 vCPU-minutes."]}}